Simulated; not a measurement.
{"material": "amorphous LuPrO₃ on monolayer WS₂", "family": "amorphous insulators on monolayer channels", "design": {"channel": "WS2", "host": "Lu", "guest": "Pr", "share": 0.5, "nitrogen": 0}, "what": "one periodic stack of amorphous LuPrO₃ and monolayer WS₂, with two interfaces", "formula": "Lu21Pr21W12H8O67S24", "method": "A stack is periodic, with one perfect trigonal prismatic sheet of 12 formula units between the two faces of a film of the insulator. The film was melted and quenched alone by the learned potential PET-MAD, with every mass set to 25 u, and four hydrogens on each face, which extra anions balance (two H₂O in an oxide). Restraints kept it within 21 Å, the anions apart, and each hydrogen on an anion near its face. That potential, with D3's dispersion, laid the sheet on the film and set the stack's height. Then r²SCAN+rVV10 relaxed its atoms for up to about eight steps at Γ, and r²SCAN at one other k-point lined up the sheet and the film's middle by the potentials at their atoms. The insulator's edges are medians over 6 cells of the glass alone, which PET-MAD quenched and r²SCAN relaxed. They are from PBE0 with 1/ε∞ of exact exchange, in one snapshot of PET-MAD's zero-point and 300 K vibrations. The sheet is cut from the 2H crystal, as r²SCAN+rVV10 relaxes that. Its edges are the free sheet's in HSE06, each moved as spin–orbit coupling moves r²SCAN's. The code is our DFT code, but for the crystal, the spin–orbit shifts and the glass's ε∞, which are VASP's.", "check_against_measurements": {"summary": "This method failed its check, against 20 barriers for holes by photoemission on MoS₂ and WS₂ of one or more layers. A change of insulator was 1.31 eV off (root mean square), where 0.5 was allowed and predicting no change gives 1.28. The values were 1.0 eV off, and the worst, one each of TiO₂ and ZnO, 2.5 eV. Three changes of channel on silica were 0.95 eV off, against 0.57. Six conduction edges by internal photoemission were from 0.4 eV too low to 1.4 eV too high. These figures are from before hydrogen was tethered to the anions in the melt. The channel's gap, which the barrier for electrons subtracts, is unchecked, as are the density, the permittivity and the bonds.", "properties": {}}, "known_limit": "Where our DFT code holds a lanthanide's 4f shell in the core, it uses pslibrary's PAW files with an added f projector. That projector was set by agreement with VASP, so a repeat in VASP isn't wholly independent.", "caveats": ["The barriers rest on the dipoles of the film's faces, which the potential and the assumed amount of hydrogen set, and the standard errors leave that out. The potential feels no long-range field, and nothing keeps a film unpolarised. So a stack's barriers are for the film's middle, between faces whose own can differ by 2 eV. An insulator that is grown on a sheet may meet it quite differently, and its screening of the sheet's gap isn't included.", "A stack has a gap if r²SCAN gives it over 0.3 eV at its one k-point. The others are averaged in, and the mean is unsound if they are the majority.", "The learned potential treated Pr as La. DFT has Pr with its 4f shell in the core, so the edges leave out any 4f levels.", "By our own rule, a cell is partly crystallised if its cations' strongest Bragg peak is over half a perfect crystal's. Glassy ones have 0.15 to 0.4 of it, and some lie between.", "The hybrid's gaps of these glasses can miss those of real films by about 2 eV either way. Silica's is 9.9 eV against a measured 8.9 (Afanas'ev and Stesmans, 2000).", "The quick quench leaves defects in some films, such as molecules of water, or silicon with under four anions."], "this_stack": {"electron_barrier_ev": 3.01, "hole_barrier_ev": 0.197, "r2scan_gap_at_one_k_point_ev": 1.271}, "mean_of_all_stacks": {"electron_barrier_ev": 3.296, "hole_barrier_ev": -0.086, "percent_with_a_gap": 100.0}, "partly_crystallised": false, "strongest_bragg_peak_of_the_cations": 0.348, "closest_pair_across_without_hydrogen": {"atoms": "S–O", "angstrom": 2.78}, "hydrogens_on_no_anion": 0, "oxygens_with_two_or_more_hydrogens": 0, "quench_ps": 15.0, "structure_from_learned_potential": {"lattice_angstrom": [[10.97, 0.0, 0.0], [-5.485, 9.5, 0.0], [0.0, 0.0, 23.857]], "sites_fractional": [["W", 0.1836, 0.6874, 0.0625], ["S", 0.85, 0.3537, 0.9975], ["S", 0.8475, 0.3511, 0.1278], ["W", 0.3499, 0.0206, 0.0593], ["S", 0.016, 0.6836, 0.9971], ["S", 0.0158, 0.6883, 0.127], ["W", 0.1837, 0.1873, 0.0593], ["S", 0.8491, 0.8525, 0.9943], ["S", 0.8505, 0.8536, 0.1248], ["W", 0.349, 0.5193, 0.0606], ["S", 0.0156, 0.1869, 0.9959], ["S", 0.0175, 0.1847, 0.1259], ["W", 0.5146, 0.8532, 0.0598], ["S", 0.1811, 0.5197, 0.9973], ["S", 0.1837, 0.52, 0.1278], ["W", 0.5164, 0.3533, 0.0596], ["S", 0.1821, 0.0193, 0.9934], ["S", 0.184, 0.0221, 0.1239], ["W", 0.683, 0.6858, 0.0601], ["S", 0.3498, 0.3547, 0.9934], ["S", 0.3497, 0.3528, 0.1253], ["W", 0.8492, 0.0191, 0.0604], ["S", 0.516, 0.6865, 0.9951], ["S", 0.5157, 0.687, 0.1254], ["W", 0.6812, 0.1858, 0.0607], ["S", 0.3469, 0.8511, 0.9947], ["S", 0.3508, 0.8569, 0.1262], ["W", 0.8478, 0.5191, 0.0624], ["S", 0.517, 0.187, 0.9937], ["S", 0.5145, 0.1865, 0.1256], ["W", 0.0163, 0.8536, 0.0599], ["S", 0.6845, 0.5201, 0.9946], ["S", 0.6802, 0.5199, 0.1263], ["W", 0.016, 0.3523, 0.0627], ["S", 0.6832, 0.0206, 0.9946], ["S", 0.6812, 0.0182, 0.1252], ["O", 0.0867, 0.2045, 0.6243], ["O", 0.5677, 0.5636, 0.5013], ["Pr", 0.6009, 0.4661, 0.5957], ["Pr", 0.6078, 0.1233, 0.6717], ["O", 0.0416, 0.2053, 0.3751], ["O", 0.1555, 0.5242, 0.6697], ["O", 0.9736, 0.4238, 0.4359], ["Pr", 0.2153, 0.5386, 0.7619], ["Pr", 0.8213, 0.283, 0.5224], ["Pr", 0.1893, 0.6706, 0.4399], ["Pr", 0.8103, 0.8664, 0.8022], ["O", 0.0677, 0.9715, 0.8412], ["O", 0.9725, 0.4737, 0.7841], ["Lu", 0.9844, 0.3628, 0.3436], ["Lu", 0.8053, 0.5485, 0.8002], ["O", 0.3491, 0.3594, 0.4154], ["O", 0.8384, 0.6721, 0.5751], ["O", 0.9837, 0.6966, 0.4676], ["O", 0.1827, 0.3054, 0.7552], ["Lu", 0.1565, 0.3567, 0.4402], ["O", 0.857, 0.2397, 0.7044], ["Lu", 0.682, 0.2916, 0.305], ["Pr", 0.2944, 0.7847, 0.6558], ["O", 0.9238, 0.7484, 0.754], ["Lu", 0.8391, 0.0307, 0.3954], ["O", 0.3663, 0.0311, 0.646], ["O", 0.122, 0.9193, 0.2418], ["Pr", 0.1523, 0.2315, 0.8468], ["Pr", 0.9208, 0.4705, 0.6674], ["Pr", 0.5249, 0.8102, 0.5378], ["O", 0.283, 0.5417, 0.4911], ["O", 0.2167, 0.5229, 0.3703], ["Lu", 0.4164, 0.3292, 0.3295], ["O", 0.5087, 0.0702, 0.299], ["O", 0.0524, 0.7188, 0.6505], ["O", 0.7263, 0.0855, 0.458], ["O", 0.441, 0.8177, 0.445], ["Pr", 0.533, 0.0371, 0.402], ["O", 0.3862, 0.099, 0.4506], ["O", 0.0434, 0.2633, 0.5147], ["O", 0.4062, 0.01, 0.8602], ["Lu", 0.4199, 0.3677, 0.7428], ["Pr", 0.2921, 0.5358, 0.2699], ["Lu", 0.7388, 0.7299, 0.325], ["Lu", 0.1661, 0.9319, 0.7656], ["O", 0.0879, 0.0034, 0.6974], ["O", 0.2152, 0.4856, 0.8579], ["O", 0.7142, 0.3317, 0.617], ["O", 0.4983, 0.5611, 0.3264], ["Lu", 0.5253, 0.2329, 0.8271], ["O", 0.2913, 0.3269, 0.263], ["O", 0.8701, 0.4727, 0.3312], ["O", 0.5098, 0.882, 0.7073], ["Lu", 0.0411, 0.7061, 0.5585], ["O", 0.5828, 0.0286, 0.5774], ["O", 0.454, 0.5848, 0.7574], ["Pr", 0.0107, 0.496, 0.8883], ["Lu", 0.899, 0.7884, 0.6674], ["Pr", 0.4891, 0.5876, 0.8655], ["O", 0.6855, 0.619, 0.6723], ["O", 0.0638, 0.3644, 0.2652], ["O", 0.7329, 0.6397, 0.4054], ["O", 0.7543, 0.3603, 0.8551], ["O", 0.2277, 0.8427, 0.3715], ["O", 0.6899, 0.768, 0.2418], ["Lu", 0.4716, 0.907, 0.7951], ["Lu", 0.7909, 0.722, 0.4926], ["Pr", 0.3751, 0.0309, 0.5432], ["O", 0.3979, 0.2556, 0.5498], ["O", 0.9757, 0.6832, 0.8684], ["O", 0.709, 0.6445, 0.8463], ["Lu", 0.8285, 0.2442, 0.7965], ["O", 0.5762, 0.375, 0.2606], ["Pr", 0.2052, 0.4449, 0.5846], ["O", 0.3721, 0.7871, 0.2632], ["O", 0.5821, 0.8204, 0.8336], ["O", 0.1286, 0.9664, 0.5673], ["O", 0.2559, 0.7933, 0.7617], ["O", 0.4341, 0.6714, 0.6194], ["Lu", 0.2899, 0.9211, 0.2899], ["O", 0.6243, 0.3871, 0.7581], ["O", 0.743, 0.852, 0.5483], ["O", 0.6519, 0.8546, 0.3556], ["O", 0.0048, 0.4901, 0.5719], ["O", 0.7035, 0.3901, 0.4896], ["Pr", 0.6171, 0.939, 0.2664], ["Lu", 0.2468, 0.1386, 0.6362], ["O", 0.772, 0.1674, 0.3399], ["Pr", 0.4781, 0.6229, 0.4148], ["O", 0.2662, 0.7831, 0.5516], ["O", 0.2558, 0.1012, 0.3291], ["Lu", 0.8193, 0.5003, 0.4147], ["O", 0.9246, 0.1097, 0.7945], ["O", 0.4069, 0.3515, 0.8435], ["Lu", 0.9875, 0.1399, 0.7064], ["O", 0.9262, 0.9449, 0.4577], ["O", 0.7984, 0.9089, 0.6998], ["O", 0.5956, 0.3194, 0.3792], ["O", 0.9342, 0.9237, 0.3396], ["O", 0.8537, 0.0857, 0.2338], ["O", 0.6125, 0.1196, 0.7791], ["O", 0.3944, 0.3513, 0.6561], ["O", 0.9402, 0.2549, 0.8823], ["Pr", 0.9645, 0.0408, 0.5483], ["Pr", 0.081, 0.1246, 0.2722], ["Pr", 0.1257, 0.9727, 0.4035], ["Lu", 0.4891, 0.3288, 0.4671], ["O", 0.342, 0.1416, 0.7666], ["Lu", 0.5745, 0.727, 0.6889], ["H", 0.0763, 0.8572, 0.2107], ["H", 0.7471, 0.7898, 0.2087], ["H", 0.5349, 0.3904, 0.2279], ["H", 0.8948, 0.1877, 0.233], ["H", 0.8699, 0.1855, 0.9067], ["H", 0.9094, 0.6918, 0.8924], ["H", 0.3775, 0.9756, 0.8977], ["H", 0.0615, 0.8996, 0.8667]]}, "structure_after_r2scan": {"lattice_angstrom": [[10.97, 0.0, 0.0], [-5.485, 9.5, 0.0], [0.0, 0.0, 23.857]], "sites_fractional": [["W", 0.2229, 0.6669, 0.064], ["S", 0.8885, 0.3345, 0.9999], ["S", 0.8861, 0.331, 0.1303], ["W", 0.3891, 0.9998, 0.0608], ["S", 0.0561, 0.6654, 0.9988], ["S", 0.0566, 0.6691, 0.1299], ["W", 0.2223, 0.1663, 0.0621], ["S", 0.8885, 0.8332, 0.9965], ["S", 0.888, 0.8329, 0.1278], ["W", 0.3876, 0.4985, 0.0623], ["S", 0.0554, 0.168, 0.9973], ["S", 0.0555, 0.1639, 0.129], ["W", 0.5536, 0.8319, 0.0604], ["S", 0.219, 0.4988, 0.9981], ["S", 0.2236, 0.5002, 0.1298], ["W", 0.5557, 0.3335, 0.0625], ["S", 0.2211, 0.9996, 0.9954], ["S", 0.2251, 0.001, 0.127], ["W", 0.7214, 0.6658, 0.0622], ["S", 0.3889, 0.3328, 0.9963], ["S", 0.3884, 0.3326, 0.1281], ["W", 0.8878, 0.9997, 0.0624], ["S", 0.5543, 0.6639, 0.9956], ["S", 0.5536, 0.6661, 0.1273], ["W", 0.7202, 0.1653, 0.0628], ["S", 0.3855, 0.8305, 0.9953], ["S", 0.3913, 0.8358, 0.1275], ["W", 0.8879, 0.5003, 0.0649], ["S", 0.5564, 0.1679, 0.9959], ["S", 0.5535, 0.1653, 0.1282], ["W", 0.056, 0.8343, 0.0625], ["S", 0.7238, 0.4998, 0.997], ["S", 0.7199, 0.5004, 0.1293], ["W", 0.0548, 0.3324, 0.0648], ["S", 0.7223, 0.0008, 0.9957], ["S", 0.7174, 0.9956, 0.1269], ["O", 0.0784, 0.2154, 0.6228], ["O", 0.5564, 0.5852, 0.5036], ["Pr", 0.5892, 0.4688, 0.5928], ["Pr", 0.5959, 0.1259, 0.6694], ["O", 0.0284, 0.215, 0.3731], ["O", 0.1418, 0.5321, 0.6691], ["O", 0.9628, 0.4368, 0.4346], ["Pr", 0.1991, 0.5431, 0.7609], ["Pr", 0.8125, 0.2986, 0.5204], ["Pr", 0.1801, 0.68, 0.4415], ["Pr", 0.8019, 0.8716, 0.7994], ["O", 0.0551, 0.9695, 0.8387], ["O", 0.9617, 0.4757, 0.7864], ["Lu", 0.9684, 0.3721, 0.3421], ["Lu", 0.7957, 0.5539, 0.8021], ["O", 0.3373, 0.3683, 0.4149], ["O", 0.8257, 0.6746, 0.5753], ["O", 0.9775, 0.7116, 0.4657], ["O", 0.1713, 0.3123, 0.7504], ["Lu", 0.1428, 0.365, 0.4402], ["O", 0.8437, 0.247, 0.703], ["Lu", 0.6642, 0.2963, 0.3055], ["Pr", 0.2844, 0.7892, 0.6542], ["O", 0.9102, 0.7487, 0.7532], ["Lu", 0.8284, 0.0398, 0.3969], ["O", 0.3522, 0.0365, 0.6476], ["O", 0.1111, 0.9403, 0.2393], ["Pr", 0.1452, 0.232, 0.8396], ["Pr", 0.9088, 0.479, 0.6644], ["Pr", 0.5096, 0.8039, 0.5389], ["O", 0.2726, 0.5482, 0.4906], ["O", 0.2065, 0.533, 0.3702], ["Lu", 0.4043, 0.3371, 0.3292], ["O", 0.493, 0.0733, 0.3017], ["O", 0.0424, 0.7298, 0.6505], ["O", 0.716, 0.1017, 0.456], ["O", 0.4331, 0.8208, 0.4458], ["Pr", 0.5165, 0.038, 0.4022], ["O", 0.3687, 0.0986, 0.4509], ["O", 0.0249, 0.2713, 0.5136], ["O", 0.4047, 0.0166, 0.8622], ["Lu", 0.4119, 0.3765, 0.7407], ["Pr", 0.2846, 0.5509, 0.2755], ["Lu", 0.7266, 0.739, 0.3246], ["Lu", 0.1512, 0.9335, 0.7594], ["O", 0.0711, 0.0078, 0.6939], ["O", 0.205, 0.4879, 0.8574], ["O", 0.7026, 0.3345, 0.6129], ["O", 0.4912, 0.5718, 0.3237], ["Lu", 0.5122, 0.2375, 0.827], ["O", 0.2861, 0.3392, 0.2601], ["O", 0.852, 0.4804, 0.3302], ["O", 0.4982, 0.8861, 0.7057], ["Lu", 0.0328, 0.7207, 0.5582], ["O", 0.5611, 0.021, 0.5793], ["O", 0.4403, 0.5898, 0.7585], ["Pr", 0.9965, 0.4862, 0.8862], ["Lu", 0.8805, 0.7893, 0.6652], ["Pr", 0.4762, 0.5956, 0.8597], ["O", 0.6688, 0.6181, 0.6724], ["O", 0.0518, 0.3727, 0.2645], ["O", 0.7169, 0.65, 0.4062], ["O", 0.745, 0.357, 0.8569], ["O", 0.2187, 0.8483, 0.3705], ["O", 0.6994, 0.7952, 0.2392], ["Lu", 0.4608, 0.9122, 0.7929], ["Lu", 0.7802, 0.7332, 0.4943], ["Pr", 0.3668, 0.0335, 0.5441], ["O", 0.3865, 0.2593, 0.5493], ["O", 0.9634, 0.6806, 0.8744], ["O", 0.7036, 0.652, 0.8487], ["Lu", 0.8146, 0.244, 0.7939], ["O", 0.5533, 0.364, 0.2559], ["Pr", 0.1884, 0.4521, 0.584], ["O", 0.3639, 0.7986, 0.2586], ["O", 0.578, 0.8323, 0.8307], ["O", 0.1186, 0.97, 0.5645], ["O", 0.244, 0.7956, 0.7602], ["O", 0.4148, 0.6692, 0.6194], ["Lu", 0.2766, 0.9295, 0.2892], ["O", 0.6141, 0.3937, 0.76], ["O", 0.7391, 0.8654, 0.5524], ["O", 0.6391, 0.8653, 0.3555], ["O", 0.9951, 0.5001, 0.5707], ["O", 0.6892, 0.4061, 0.489], ["Pr", 0.6151, 0.9565, 0.2703], ["Lu", 0.2381, 0.1478, 0.6338], ["O", 0.7592, 0.1711, 0.3351], ["Pr", 0.4675, 0.6281, 0.4159], ["O", 0.2552, 0.7863, 0.5495], ["O", 0.2453, 0.1104, 0.3301], ["Lu", 0.8076, 0.513, 0.4146], ["O", 0.9138, 0.1149, 0.7924], ["O", 0.3993, 0.3579, 0.8451], ["Lu", 0.9749, 0.1451, 0.7037], ["O", 0.9165, 0.9547, 0.4576], ["O", 0.7825, 0.9096, 0.7008], ["O", 0.5789, 0.324, 0.3795], ["O", 0.9228, 0.9311, 0.34], ["O", 0.8503, 0.095, 0.2297], ["O", 0.5977, 0.1253, 0.7766], ["O", 0.388, 0.3579, 0.6549], ["O", 0.9407, 0.2492, 0.8855], ["Pr", 0.9589, 0.0514, 0.5475], ["Pr", 0.071, 0.1402, 0.2775], ["Pr", 0.1125, 0.9739, 0.4046], ["Lu", 0.4711, 0.3257, 0.4656], ["O", 0.3202, 0.1486, 0.7687], ["Lu", 0.5595, 0.7286, 0.6882], ["H", 0.042, 0.8626, 0.2175], ["H", 0.7823, 0.8642, 0.2192], ["H", 0.4893, 0.3701, 0.2299], ["H", 0.8915, 0.1974, 0.2324], ["H", 0.8608, 0.1655, 0.9001], ["H", 0.8891, 0.6896, 0.8923], ["H", 0.3245, 0.975, 0.8868], ["H", 0.0398, 0.8888, 0.8612]]}, "definitions": "The barrier for holes is the channel's valence edge less the insulator's, and that for electrons is the insulator's conduction edge less the channel's. By our own rule, the glass's valence edge passes over one filled level for every 20 anions, which in oxides usually puts it 0.2 to 0.7 eV under the highest, and with nitrogen can put it further. Its conduction edge passes over up to as many empty levels that are spread over fewer than ten atoms.", "run_times": ["r²SCAN and HSE06 on the channel in our DFT code, 2 runs (3 to 12 atoms): 22 to 28 s each on 16 vCPUs (AMD EPYC, Intel Xeon).", "melt, quench and vibrations of the glass with PET-MAD, 6 runs (95 atoms): 1,451 to 1,990 s each on 4 vCPUs (AMD EPYC).", "r²SCAN relaxation of the glass in our DFT code, 6 runs (95 atoms): 149 to 1,392 s each on 16 vCPUs (AMD EPYC, Intel Xeon).", "levels of the glass in our DFT code, once with HSE06 and twice with dielectric-dependent PBE0, 6 runs (95 atoms): 384 to 648 s each on 16 vCPUs (AMD EPYC).", "melt and quench of the film with PET-MAD, 16 runs (117 atoms): 1,520 to 2,003 s each on 4 vCPUs (AMD EPYC).", "relaxation of the sheet on the film with PET-MAD and D3, 16 runs (153 atoms): 268 to 1,030 s each on 4 vCPUs (AMD EPYC, Intel Xeon).", "r²SCAN+rVV10 relaxation of the stack in our DFT code, 15 runs (153 atoms): 112 to 202 s each on 16 vCPUs (AMD EPYC).", "r²SCAN+rVV10 relaxation of the stack in our DFT code, with no result as it stopped with an error, 2 runs: 18 s each on 16 vCPUs (AMD EPYC)."]}